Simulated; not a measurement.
{"formula": "Sc3IrAg2", "space_group": "Cmmm", "property": "plasma frequency and Fermi velocity", "method": {"name": "r²SCAN", "program": "The DFT code and BoltzTraP2 26.3.1", "known_error": "In our tests on 28 metals, its plasma frequencies missed the measured ones by 13% in the median and were mostly too high, most of all in the magnets Fe and FeSn, at 1.7 and 2.6 times the measured."}, "notes": ["BoltzTraP2 interpolated the bands from 430 irreducible k-points. The sums over the Fermi surface are at 300 K, without spin–orbit coupling. The plasma frequency is Drude's, unscreened. All electrons are taken to have one mean free path λ, which isn't calculated. Correlations that make electrons heavier are left out."], "values": {"plasma_frequency_eV": 4.18, "rms_fermi_velocity_1e5_m_per_s": 4.58, "resistivity_times_mean_free_path_1e-16_ohm_m2": 13.7, "lowest_plasma_frequency_eV": 3.9, "highest_plasma_frequency_eV": 4.39, "resistivity_times_mean_free_path_along_best_axis_1e-16_ohm_m2": 11.6, "resistivity_times_mean_free_path_along_worst_axis_1e-16_ohm_m2": 16.0}, "structure": {"cell": {"a": 4.69, "b": 14.042, "c": 6.826}, "sites": [["Sc", "4k", 0, 0, 0.2366], ["Sc", "8n", 0, 0.3285, 0.2317], ["Ir", "4i", 0, 0.1649, 0], ["Ag", "2b", 0.5, 0, 0], ["Ag", "2c", 0.5, 0, 0.5], ["Ag", "4j", 0, 0.1666, 0.5]], "relaxed_in": "r²SCAN", "starting_structure": "a calculated one from the Alexandria database"}, "ground_state": {"method": "r²SCAN", "program": "dft", "energy_above_hull_meV_per_atom": 9, "magnetic_order": "none"}, "notes_on_the_results": {"notes": ["The plasma frequency is 4.39 eV along c, 4.23 along a and 3.90 along b, with a root mean square of 4.18. On their own k-mesh, these sums have 0.60 states per eV and atom at the Fermi level.", "The resistivity times λ is 11.6 × 10⁻¹⁶ Ω m² along c, 14.1 along a and 16.0 along b, with a harmonic mean of 13.7."]}, "run_times": {"this_property": ["r²SCAN single point with band energies, 5 runs (12 atoms, 192 k-points): from 11 s (bands at 70 k-points) to 21 s (bands at 320 k-points) on 16 vCPUs (AMD EPYC), summing to 82 s.", "BoltzTraP2, band interpolation and Boltzmann transport, 3 runs (12 atoms, 8 bands): from 5 s (168 irreducible k-points) to 6 s (430 irreducible k-points) on 4 vCPUs (AMD EPYC), summing to 17 s.", "Together these used 23 vCPU-minutes."]}}